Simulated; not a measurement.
{"formula": "RbCdAuS2", "space_group": "Pcca", "property": "Bader charges", "method": {"name": "r²SCAN+rVV10, with Bader's analysis of the density", "program": "our DFT code", "known_error": "In our tests on over 100 crystals, our DFT code's and VASP's mean charges of an element differed by 0.01 e in the median, and by about 0.3 e at most, in perchlorates, where our DFT code's match a calculation with all the electrons."}, "notes": ["A Bader charge is not an oxidation state: in a salt it's usually smaller, and in an alloy it also counts how the atoms share the space.", "Our own script averages the atoms' charges, and gives any maximum of the density on a bond between two like atoms of a non-metal or metalloid to those atoms.", "The values leave out spin–orbit coupling.", "The remaining notes are on the crystal's structure and ground state.", "The gap in r²SCAN+rVV10 is typically 20 to 30% too narrow, by our tests."], "values": {"mean_charges_e": {"Rb": 0.83, "Cd": 0.91, "Au": -0.03, "S": -0.86}, "mean_basin_volumes_Å3": {"Rb": 28.3, "Cd": 18.0, "Au": 27.1, "S": 29.8}}, "structure": {"cell": {"a": 13.787, "b": 5.622, "c": 6.868}, "sites": [["Rb", "4c", 0, 0.2866, 0.25], ["Cd", "4d", 0.25, 0, 0.0903], ["Au", "4e", 0.25, 0.5, 0.3461], ["S", "8f", 0.1343, 0.2019, 0.8418]], "relaxed_in": "r²SCAN+rVV10", "starting_structure": "a measured one from the Crystallography Open Database"}, "ground_state": {"method": "r²SCAN+rVV10", "program": "our DFT code", "energy_above_hull_meV_per_atom": 3, "magnetic_order": "none"}, "run_times": {"this_property": ["Our DFT code, r²SCAN+rVV10 single point with Bader charges (20 atoms, 80 k-points): 18 s on 16 vCPUs (AMD EPYC)."]}}